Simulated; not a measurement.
{"formula": "TaNi2", "space_group": "I4/mmm", "property": "lattice thermal conductivity", "of": {"temperature_K": 300}, "method": {"name": "harmonic phonons by finite displacements in r²SCAN", "program": "Our DFT code for the forces and phonopy 4.13 for the interpolation, with our own scripts for the force constants and sums", "known_error": "In our tests of r²SCAN, 11 of 136 crystals with a measured structure had an imaginary mode, and in 7 crystals whose lowest mode was at 20i to 73i cm⁻¹, VASP's lay within 9 cm⁻¹ of it."}, "notes": ["The electrons are smeared by 0.15 eV, which weakens any anomaly that comes from the Fermi surface.", "In a metal an imaginary mode can depend on the functional: in our test on a compound without moments, one of about 70i cm⁻¹ in r²SCAN was a real 75 in PBEsol.", "The k-points can move a metal's low modes far: in our tests a denser mesh raised one by half in one metal, and made a large imaginary one real in another.", "Wavevectors q are in the reciprocal axes of the conventional cell.", "The values leave out spin–orbit coupling."], "structure": {"cell": {"a": 3.145, "c": 7.826}, "sites": [["Ta", "2a", 0, 0, 0], ["Ni", "4e", 0, 0, 0.3336]], "relaxed_in": "r²SCAN", "starting_structure": "a measured one from the Crystallography Open Database"}, "values": {"conductivity_W_per_m_K": null}, "ground_state": {"method": "r²SCAN", "program": "our DFT code", "energy_above_hull_meV_per_atom": 4, "magnetic_order": "none"}, "notes_on_the_results": {"notes": ["No conductivity was calculated, since the Boltzmann equation needs every phonon to be real.", "There are imaginary modes at 1 of the 10 wavevectors that were calculated. The lowest calculated mode is 10i cm⁻¹ at q = (1/2, 1/2, 0). It has 76% of its kinetic energy on Ni and 24% on Ta, and moves the atoms mostly perpendicular to c. Ni moves furthest. So the crystal, as calculated, would probably distort at 0 K, unless zero-point motion prevents it. Heat can make such a structure stable, which harmonic phonons can't show."]}, "run_times": {"this_property": ["Our DFT code, r²SCAN single point, 2 runs (3 atoms): 11 s (4,096 k-points) and 20 s (9,408 k-points) on 4 vCPUs (AMD EPYC).", "Our DFT code, r²SCAN single point, 27 runs: from 25 s (3 atoms, 4,096 k-points) to 2.5 min (12 atoms, 1,024 k-points) on 16 vCPUs (AMD EPYC), summing to 37 min.", "phonopy, phonon spectrum and thermal properties from given force constants (3 atoms): 2 s on 4 vCPUs (AMD EPYC).", "phonopy, phonon density of states from given force constants (3 atoms): 2 s on 4 vCPUs (AMD EPYC).", "Together these used 10 vCPU-hours."]}}